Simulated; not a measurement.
{"formula": "LaFeO3", "space_group": "Pnma", "property": "relaxed structure and ground state", "method": {"name": "r²SCAN+D3", "program": "dft", "in_general": "The crystal is relaxed with density functional theory in a plane-wave PAW code, using r²SCAN+D3, with spin. That is r²SCAN, a meta-GGA functional, with the D3(BJ) correction for dispersion forces. DFT starts from a learned potential's guess (PET-MAD or PET-OMat) where that lies near the starting structure, and from the starting structure too where the guess goes far. A few collinear magnetic orders are tried wherever a moment survives, and the relaxation keeps the starting symmetry unless such an order lowers it. All this is at 0 K, for perfectly ordered crystals, without zero-point energy, spin–orbit coupling or a Hubbard U. D3 adds an attraction between pairs of atoms, whose strength goes by their elements and their numbers of neighbours. It is used with Becke–Johnson damping and without its three-body term. D4 has one, but its pair terms differ too, since they depend on charges and have other fitted numbers. In the binding between layers, chains or molecules, that difference outweighed the triples in about half of 38 crystals that we compared. For some elements the pairs' strength can change abruptly with the number of neighbours, which put steps of up to 75 meV per atom in the energies of their measured crystals as we scaled the cells. Such steps turned up with Cr, Mn, Fe, Co, Ni, Ge, Mo, Tc, Ru, Pd, In, Sn, W, Re, Tl and Pb, though seldom with some of them."}, "notes": ["The dispersion term of r²SCAN+D3 can change abruptly with an atom's number of neighbours. As we scaled measured crystals' cells, this put steps of up to 43 meV per atom in the energies of some with Fe. We didn't check this crystal or its elements' references for such a step. One could make its cell and energy wrong."], "values": {"volume_Å3_per_atom": 12.04, "density_g_per_cm3": 6.7, "formation_energy_eV_per_atom": -2.828, "band_gap_eV": 1.71, "least_direct_gap_eV": 1.71, "magnetic_order": "antiferromagnetic", "net_spin_moment_μB_per_formula_unit": 0.0, "largest_atomic_spin_moment_μB": 3.79}, "structure": {"cell": {"a": 5.557, "b": 7.829, "c": 5.533}, "sites": [["La", "4c", 0.032, 0.25, 0.4933], ["Fe", "4a", 0, 0, 0], ["O", "4c", 0.4852, 0.25, 0.575], ["O", "8d", 0.2159, 0.5399, 0.7167]], "relaxed_in": "r²SCAN+D3", "starting_structure": "a measured one from the Crystallography Open Database", "before_relaxation": {"space_group": "Pnma", "cell": {"a": 5.565, "b": 7.852, "c": 5.555}, "sites": [["La", "4c", 0.0289, 0.25, 0.4933], ["Fe", "4a", 0, 0, 0], ["O", "4c", 0.486, 0.25, 0.5741], ["O", "8d", 0.2173, 0.5394, 0.7182]]}}, "measured": ["Measured at 275 K: a = 5.565 Å, b = 7.852 Å and c = 5.555 Å (Dixon et al., Journal of Solid State Chemistry, 2015; COD 1561805). The relaxed volume is 0.8% smaller. In the measured cell, the relaxed fractional coordinates put every atom within 0.02 Å of its measured place."], "notes_on_the_results": {"notes": ["Relaxed LaFeO₃: space group Pnma, 20 atoms in the primitive cell, 12.04 Å³ per atom, 6.70 g/cm³", "Neighbours: La has 10 O at 2.40 to 3.16 Å [2 more O at 3.29 Å]. Fe has 6 O (4 at 2.00 and 2 at 2.01 Å) [FeO₆ octahedron]. O1 has 2 Fe at 2.00 Å (156° apart) and 4 La (2 at 2.40 to 2.56 and 2 at 3.07 to 3.16 Å). O2 has 2 Fe at 2.00 and 2.01 Å (156° apart) and 3 La (1 at 2.44, 1 at 2.65 and 1 at 2.78 Å). The shortest La–Fe distance is 3.26 Å, La–La 3.87 Å and Fe–Fe 3.91 Å.", "Formation energy: −2.828 eV per atom, from double hcp La (space group P6_3/mmc), ferromagnetic bcc Fe (space group Im-3m) and O₂ molecules.", "Magnetism: antiferromagnetic, with no net moment. Spins are opposed in all of the Fe–Fe pairs at 3.92 Å and in none at 5.54 Å. The spins form alternating (110) layers, 2.3 Å apart. The pairs that O bridges at over 140° are Fe–O–Fe at 3.92 Å (156°), all opposed. The moments within atomic spheres, whose radii are about 0.4 of each atom's shortest bond and so grow with it, are Fe ±3.79 μB.", "This is the lowest state found from 18 collinear starts. On the structure relaxed from parallel spins, rougher runs with fewer k-points give the states these energies in meV per Fe, by the share of Fe–Fe pairs that are opposed: this order (all at 3.94 Å, none at 5.56 Å and none at 5.59 Å), −308; 5/6 at 3.94 Å, 2/5 at 5.56 Å and none at 5.59 Å, −266; 2/3 at 3.94 Å, 2/5 at 5.56 Å and all at 5.59 Å, −221; 2/3 at 3.94 Å, 4/5 at 5.56 Å and none at 5.59 Å, −220; parallel, 0. With each relaxed and with the full k-points, this state lies 319 meV per Fe below parallel spins. The list leaves out further states, from −219 up. In the list, the state at 0 is a metal.", "Band gap (r²SCAN+D3): 1.71 eV, direct, at the zone-boundary point k = (0, 0.5, 0.5). The conduction bands are as low at Γ, to within 0.01 eV. Here k is in the reciprocal axes of the conventional cell."]}, "run_times": {"this_calculation": ["r²SCAN+D3 single point, 4 runs (20 atoms): from 13 s (36 k-points, spin-polarised) to 34 s (90 k-points, spin-polarised, light settings) on 4 vCPUs, summing to 1.7 min.", "r²SCAN+D3 single point, 21 runs (spin-polarised): from 6 s (20 atoms, 72 k-points, light settings) to 38 s (40 atoms, 48 k-points, light settings) on 16 vCPUs, summing to 5.2 min.", "r²SCAN+D3 relaxation, 2 runs (20 atoms, spin-polarised, 5 steps): 6 s (36 k-points) and 23 s (150 k-points) on 16 vCPUs.", "r²SCAN+D3 single point with band energies, 4 runs (20 atoms, 150 k-points, spin-polarised): from 11 s (bands at 10 k-points) to 2.1 min (bands at 92 k-points) on 16 vCPUs, summing to 2.8 min.", "s-dftd3, D3 dispersion energies at several volumes (20 atoms): 1 s on 4 vCPUs (Intel Xeon).", "Together these used 2.4 vCPU-hours."]}}